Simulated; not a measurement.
{"formula": "ScCrC2", "space_group": "P6_3/mmc", "property": "Bader charges", "method": {"name": "r²SCAN, with Bader's analysis of the density", "program": "our DFT code", "known_error": "In our tests on over 100 crystals, our DFT code's and VASP's mean charges of an element differed by 0.01 e in the median, and by about 0.3 e at most, in perchlorates, where our DFT code's match a calculation with all the electrons."}, "notes": ["A Bader charge is not an oxidation state: in a salt it's usually smaller, and in an alloy it also counts how the atoms share the space.", "Our own script averages the atoms' charges, and gives any maximum of the density on a bond between two like atoms of a non-metal or metalloid to those atoms.", "Electrons between the atoms, as in an electride, count as an atom's unless the density has a maximum there.", "The remaining notes are on the crystal's structure and ground state.", "r²SCAN puts the magnetic metals Cr, Fe and Co too low in energy beside many of their compounds, so one that has been made can seem unstable, most of all where that element is among its competing phases.", "r²SCAN can give a metal moments that are too large, or that the real one lacks, and can choose the wrong order."], "values": {"mean_charges_e": {"Sc": 1.67, "Cr": 1.08, "C": -1.38}, "mean_basin_volumes_Å3": {"Sc": 9.5, "Cr": 9.3, "C": 11.4}}, "structure": {"cell": {"a": 3.266, "c": 9.005}, "sites": [["Sc", "2a", 0, 0, 0], ["Cr", "2c", "1/3", "2/3", 0.25], ["C", "4f", "1/3", "2/3", 0.6652]], "relaxed_in": "r²SCAN", "starting_structure": "a calculated one from the Materials Project"}, "ground_state": {"method": "r²SCAN", "program": "our DFT code", "energy_above_hull_meV_per_atom": 1, "magnetic_order": "antiferromagnetic"}, "run_times": {"this_property": ["Our DFT code, r²SCAN single point with Bader charges (16 atoms, 528 k-points, spin-polarised): 74 s on 16 vCPUs (Intel Xeon)."]}}